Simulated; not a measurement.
{"material": "amorphous Nb₀.₉Hf₀.₁O₂.₁N₀.₂₃ on Si", "family": "amorphous insulators on silicon, germanium and other cubic channels", "design": {"channel": "Si", "host": "Nb", "guest": "Hf", "share": 0.1, "nitrogen": 0.1}, "what": "one cell of amorphous Nb₀.₉Hf₀.₁O₂.₁N₀.₂₃", "formula": "Hf3Nb27N7O63", "method": "Quenched from the melt with the learned potential PET-MAD, which also gave the vibrations, and relaxed with its cell in r²SCAN (our DFT code). The gap with vibrations is from one snapshot, so its difference from the gap at rest is noisy. A gap is at Γ. It passes over one filled level for every 20 anions, and up to as many empty ones that are spread over fewer than ten atoms. Our DFT code is version 0.2.0, and VASP is version 6.6.1, in our patched build r10. PET-MAD gives forces in two ways, as the gradient of its energy and by a quicker direct prediction, which needn't agree with it. This cell was quenched with the gradient, and the glasses in the method's own check against measurements with the direct forces. The optical permittivity is from r²SCAN in VASP.", "check_against_measurements": {"summary": "This method failed its check, against internal photoemission from one group on 12 channels and photoemission from seven groups on silicon. Between channels, a change in the insulator's conduction edge over the channel's valence edge was 0.68 eV off (root mean square), where 0.5 was allowed and predicting no change gives 0.70. A change of insulator was 0.69 eV off for electrons, against 0.64, and 0.87 for holes, against 0.92. Without silica, both were about twice as far off as predicting no change. Against internal photoemission, the conduction edges of insulators other than silica lay 0.5 eV too low on silicon, on average, and 0.5 eV too high on germanium. Barriers for holes were 0.7 eV too high on average, and Al₂O₃'s and HfO₂'s on silicon 0.9 to 2.3 eV too high. Nine of the alloy channels weren't compared, SiGe among them. The channel's gap, which the barrier for electrons subtracts, is unchecked, as are the density, the permittivity and the bonds.", "properties": {}}, "caveats": ["By our own rule, a cell is partly crystallised if its cations' strongest Bragg peak is over half a perfect crystal's. Glassy ones have 0.15 to 0.4 of it, and some lie between.", "The hybrid's gaps of these glasses can miss those of real films by about 2 eV either way. Silica's is 9.9 eV against a measured 8.9 (Afanas'ev and Stesmans, 2000)."], "quench_ps": 14.1, "partly_crystallised": false, "density_g_cm3": 4.328, "optical_permittivity_zz": 4.556, "gap_ev": {"r2scan": 2.969, "hse06": 3.877, "dielectric_dependent_pbe0": 4.384, "dielectric_dependent_pbe0_with_vibrations": 3.889}, "cations": {"Hf": {"anions_around": 5.667, "median_bond_angstrom": 2.08}, "Nb": {"anions_around": 5.296, "median_bond_angstrom": 1.934}}, "largest_force_left_ev_angstrom": 0.036, "structure_from_learned_potential": {"lattice_angstrom": [[11.669, 0.0, 0.0], [0.0, 11.669, 0.0], [0.0, 0.0, 11.669]], "sites_fractional": [["O", 0.8704, 0.8405, 0.7226], ["Nb", 0.9273, 0.6706, 0.4269], ["Nb", 0.1128, 0.5563, 0.6139], ["O", 0.8832, 0.8272, 0.0111], ["Nb", 0.4339, 0.6553, 0.3211], ["N", 0.9588, 0.2476, 0.9636], ["O", 0.2968, 0.7479, 0.9681], ["Nb", 0.2993, 0.27, 0.8945], ["O", 0.0309, 0.3071, 0.1664], ["O", 0.4111, 0.3161, 0.489], ["Nb", 0.9509, 0.1769, 0.0982], ["O", 0.2703, 0.8965, 0.2663], ["O", 0.2981, 0.2581, 0.0711], ["O", 0.4577, 0.092, 0.4813], ["O", 0.4755, 0.2959, 0.9204], ["Nb", 0.312, 0.7622, 0.6091], ["O", 0.9993, 0.8201, 0.411], ["O", 0.2043, 0.3604, 0.304], ["Nb", 0.6027, 0.0311, 0.8154], ["O", 0.2934, 0.9183, 0.4972], ["O", 0.4791, 0.074, 0.7366], ["Nb", 0.7114, 0.1729, 0.3145], ["O", 0.3433, 0.3057, 0.7444], ["O", 0.6178, 0.9062, 0.5279], ["O", 0.0948, 0.8964, 0.8457], ["N", 0.9676, 0.6163, 0.568], ["O", 0.3185, 0.1146, 0.2877], ["O", 0.4404, 0.3328, 0.2458], ["O", 0.055, 0.6788, 0.8671], ["Nb", 0.1186, 0.9608, 0.2086], ["O", 0.4519, 0.7297, 0.1729], ["Nb", 0.8268, 0.9011, 0.1388], ["O", 0.1566, 0.4955, 0.1366], ["O", 0.5584, 0.504, 0.5146], ["O", 0.7169, 0.3947, 0.9263], ["O", 0.728, 0.0312, 0.6839], ["Nb", 0.1168, 0.9008, 0.4832], ["O", 0.9635, 0.925, 0.2219], ["Nb", 0.1997, 0.7715, 0.8372], ["O", 0.0615, 0.1714, 0.7619], ["O", 0.1767, 0.5096, 0.4792], ["O", 0.7959, 0.8001, 0.489], ["O", 0.9282, 0.509, 0.0897], ["Nb", 0.7252, 0.8504, 0.6516], ["Nb", 0.6825, 0.8652, 0.3878], ["O", 0.2607, 0.1211, 0.875], ["O", 0.8087, 0.5719, 0.3688], ["Nb", 0.3818, 0.9972, 0.3841], ["Nb", 0.6021, 0.3237, 0.8329], ["O", 0.9545, 0.4464, 0.8931], ["Nb", 0.3111, 0.8001, 0.1245], ["O", 0.6289, 0.8693, 0.7836], ["O", 0.166, 0.3613, 0.9183], ["Nb", 0.4988, 0.3999, 0.3909], ["O", 0.5097, 0.9374, 0.3057], ["N", 0.8179, 0.6471, 0.8679], ["Nb", 0.9856, 0.3096, 0.7854], ["O", 0.6875, 0.6894, 0.6515], ["O", 0.0427, 0.5981, 0.3266], ["N", 0.2845, 0.8707, 0.7273], ["O", 0.5991, 0.732, 0.3448], ["O", 0.2656, 0.1144, 0.6288], ["Nb", 0.9217, 0.7641, 0.8622], ["Nb", 0.3035, 0.2639, 0.226], ["O", 0.0952, 0.0883, 0.1147], ["O", 0.6822, 0.1748, 0.8446], ["Hf", 0.1704, 0.0365, 0.7434], ["O", 0.0723, 0.4193, 0.6909], ["Nb", 0.0491, 0.4103, 0.0434], ["Nb", 0.1858, 0.5295, 0.2998], ["O", 0.3606, 0.512, 0.3585], ["Hf", 0.4094, 0.198, 0.6209], ["Nb", 0.8127, 0.5202, 0.9688], ["Nb", 0.7359, 0.1948, 0.6369], ["O", 0.6562, 0.8864, 0.1181], ["N", 0.8494, 0.2878, 0.7034], ["O", 0.5742, 0.4823, 0.7734], ["O", 0.5572, 0.5364, 0.2862], ["Nb", 0.5419, 0.9927, 0.1277], ["O", 0.0673, 0.9663, 0.6139], ["N", 0.5938, 0.2693, 0.6646], ["Nb", 0.5683, 0.5823, 0.6517], ["O", 0.1731, 0.7446, 0.519], ["N", 0.2188, 0.6562, 0.7091], ["O", 0.5557, 0.0318, 0.9705], ["O", 0.7922, 0.7787, 0.2586], ["Hf", 0.7042, 0.6227, 0.2496], ["O", 0.6292, 0.3102, 0.3571], ["O", 0.2684, 0.6679, 0.2513], ["O", 0.3909, 0.9391, 0.0917], ["O", 0.7417, 0.9991, 0.3128], ["O", 0.5893, 0.1284, 0.2011], ["O", 0.4447, 0.6732, 0.6721], ["O", 0.404, 0.7303, 0.455], ["O", 0.146, 0.8359, 0.1076], ["O", 0.1167, 0.0155, 0.3668], ["O", 0.7186, 0.5848, 0.0861], ["O", 0.7587, 0.1715, 0.4749], ["O", 0.8259, 0.2217, 0.2252], ["O", 0.8351, 0.05, 0.0786]]}, "structure_after_r2scan": {"lattice_angstrom": [[11.838, -0.058, 0.16], [-0.058, 11.769, -0.247], [0.16, -0.247, 11.435]], "sites_fractional": [["O", 0.8643, 0.8392, 0.7255], ["Nb", 0.9304, 0.6682, 0.4337], ["Nb", 0.1101, 0.5565, 0.623], ["O", 0.8862, 0.8229, 0.0086], ["Nb", 0.4378, 0.6504, 0.3152], ["N", 0.9578, 0.2457, 0.9655], ["O", 0.2991, 0.7405, 0.9606], ["Nb", 0.296, 0.2754, 0.8965], ["O", 0.0245, 0.309, 0.1758], ["O", 0.4066, 0.3163, 0.4877], ["Nb", 0.9521, 0.1773, 0.1023], ["O", 0.2717, 0.8919, 0.259], ["O", 0.2931, 0.261, 0.0744], ["O", 0.4608, 0.0944, 0.4731], ["O", 0.4664, 0.3035, 0.9242], ["Nb", 0.3115, 0.7657, 0.6039], ["O", 0.9954, 0.8181, 0.4154], ["O", 0.2075, 0.36, 0.3049], ["Nb", 0.5971, 0.0376, 0.8162], ["O", 0.2941, 0.9204, 0.4924], ["O", 0.4825, 0.0807, 0.7302], ["Nb", 0.7076, 0.1712, 0.3214], ["O", 0.3426, 0.31, 0.744], ["O", 0.6123, 0.9064, 0.5292], ["O", 0.0962, 0.9005, 0.8495], ["N", 0.9696, 0.6195, 0.5771], ["O", 0.3188, 0.1089, 0.2813], ["O", 0.4454, 0.3292, 0.2453], ["O", 0.0554, 0.6798, 0.85], ["Nb", 0.1229, 0.9607, 0.2004], ["O", 0.4527, 0.7147, 0.1633], ["Nb", 0.8321, 0.9003, 0.1426], ["O", 0.1535, 0.494, 0.1405], ["O", 0.5492, 0.5098, 0.5213], ["O", 0.7162, 0.397, 0.9113], ["O", 0.7307, 0.0284, 0.6848], ["Nb", 0.1174, 0.8981, 0.4805], ["O", 0.9714, 0.9154, 0.2183], ["Nb", 0.1985, 0.7771, 0.8379], ["O", 0.0679, 0.1719, 0.7604], ["O", 0.1749, 0.5111, 0.484], ["O", 0.7911, 0.804, 0.4891], ["O", 0.9215, 0.5058, 0.0967], ["Nb", 0.7249, 0.8562, 0.6518], ["Nb", 0.6792, 0.865, 0.3869], ["O", 0.2616, 0.1257, 0.8764], ["O", 0.8099, 0.5759, 0.3727], ["Nb", 0.3811, 0.9963, 0.3787], ["Nb", 0.5877, 0.3402, 0.8276], ["O", 0.957, 0.4436, 0.8962], ["Nb", 0.3165, 0.7907, 0.1214], ["O", 0.6202, 0.8769, 0.7835], ["O", 0.1621, 0.3615, 0.9225], ["Nb", 0.4999, 0.4005, 0.3949], ["O", 0.5092, 0.9304, 0.3007], ["N", 0.8209, 0.6386, 0.8629], ["Nb", 0.9905, 0.3065, 0.7855], ["O", 0.6832, 0.6941, 0.6556], ["O", 0.0459, 0.5943, 0.3341], ["N", 0.286, 0.8744, 0.7291], ["O", 0.5979, 0.7308, 0.339], ["O", 0.2708, 0.1116, 0.6291], ["Nb", 0.9201, 0.7581, 0.8549], ["Nb", 0.3085, 0.2609, 0.2301], ["O", 0.0938, 0.0893, 0.1158], ["O", 0.675, 0.1829, 0.8301], ["Hf", 0.173, 0.0362, 0.746], ["O", 0.0732, 0.4179, 0.6938], ["Nb", 0.0426, 0.4094, 0.0516], ["Nb", 0.1892, 0.5283, 0.3039], ["O", 0.3619, 0.5115, 0.3575], ["Hf", 0.4096, 0.1992, 0.6187], ["Nb", 0.8138, 0.5152, 0.9638], ["Nb", 0.7333, 0.1959, 0.6487], ["O", 0.6632, 0.8878, 0.1034], ["N", 0.8575, 0.2804, 0.6999], ["O", 0.5575, 0.4979, 0.7871], ["O", 0.5612, 0.532, 0.2881], ["Nb", 0.5482, 0.9866, 0.1264], ["O", 0.07, 0.9662, 0.6164], ["N", 0.5939, 0.2851, 0.6631], ["Nb", 0.5618, 0.5935, 0.6614], ["O", 0.1757, 0.748, 0.5121], ["N", 0.2226, 0.66, 0.7042], ["O", 0.554, 0.0489, 0.9761], ["O", 0.7885, 0.7775, 0.2531], ["Hf", 0.7081, 0.6191, 0.2517], ["O", 0.6289, 0.31, 0.3673], ["O", 0.2709, 0.6629, 0.2522], ["O", 0.4054, 0.921, 0.0847], ["O", 0.7419, 0.993, 0.3085], ["O", 0.5903, 0.1227, 0.2116], ["O", 0.4445, 0.6889, 0.6738], ["O", 0.4057, 0.7329, 0.4508], ["O", 0.1542, 0.8373, 0.0948], ["O", 0.1193, 0.0101, 0.3647], ["O", 0.7182, 0.5789, 0.0842], ["O", 0.748, 0.1609, 0.4821], ["O", 0.8248, 0.2192, 0.2346], ["O", 0.8431, 0.0469, 0.0853]]}, "run_times": ["r²SCAN and HSE06 on the channel's crystal in our DFT code (8 atoms): 26 s on 16 vCPUs (Intel Xeon).", "melt and quench of the insulator on the channel with PET-MAD, 10 runs (210 atoms): 904 to 1,670 s each on 16 vCPUs (AMD EPYC).", "r²SCAN relaxation of the stack in our DFT code, 10 runs (210 atoms): 156 to 419 s each on 16 vCPUs (AMD EPYC, Intel Xeon).", "melt, quench and vibrations of the glass with PET-MAD, on its energy's gradient, 6 runs (100 atoms): 3,061 to 3,128 s each on 4 vCPUs (AMD EPYC).", "r²SCAN relaxation of the glass in our DFT code, 5 runs (100 atoms): 207 to 1,436 s each on 16 vCPUs (AMD EPYC, Intel Xeon).", "levels of the glass in our DFT code, once with HSE06 and twice with dielectric-dependent PBE0, 5 runs (100 atoms): 250 to 544 s each on 16 vCPUs (AMD EPYC, Intel Xeon).", "r²SCAN relaxation of the glass in our DFT code, with no result: 332 s on 16 vCPUs (Intel Xeon)."]}